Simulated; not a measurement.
{"film": "amorphous InGaZnO₄ of low density (5.53 g/cm³)", "defect": "two H in an oxygen vacancy", "method": "Plane-wave PAW DFT in VASP 6.6.1, with the potentials In_d, Ga_d_GW, Zn, O and H, at 450 eV, in a periodic amorphous cell of about 72 metal atoms, made self-consistent at the one k-point (¼, ¼, ¼). Each run begins with a rough one in PBEsol, which in a charged cell gives a BRMIX warning, as it starts from neutral atoms. Every run is a single point at a structure that r²SCAN relaxed in our DFT code, in a cell that a learned potential had quenched. A defect's structure is a minimum from a search about one site. It needn't be the lowest there, nor its charge the stable one. The cell has one defect for about 100 O, and a uniform background cancels any charge. Its O are matched to the perfect film's by the least movement, which also names any vacant site, and a distance from the defect is from the nearest of that site and its H. r²SCAN and LAK are meta-GGAs, and HSE06 is a screened hybrid. A shift is a core electron's binding energy, as XPS sees it, less its element's mean in the perfect cell. An initial-state shift has no hole, and is that of the depth of r²SCAN's 1s level, for the metals too. A shift with the hole comes from the cost in total energy of taking an electron from one atom's O 1s, In 3d, Ga 2p or Zn 2p shell and out of the cell, while the valence electrons relax, without spin, and the atoms and the other core electrons are held. That cost less the 1s level's depth is set against its mean over eight O, or two atoms of that metal, drawn at random from the perfect cell, and the difference is added to the initial-state shift. A defect's cell is aligned with the perfect one on the levels of the half of the atoms that lie furthest from the defect. The atoms described are any hydroxyl's O, the nearest metal to any H on metal and, where electrons are trapped, the nearby metal or pair of metals whose spheres gain most s electrons in r²SCAN. Beside an H, those must also match the metals that hold the electrons in our DFT code. If that leaves no O or no metal, the most changed one is added, which is that within 4 Å whose 1s level the defect moves most, up or down. In, Ga and Zn count as bonded to O within 2.65, 2.35 and 2.5 Å, and to H within 2.45, 2.2 and 2.25, and H to O within 1.3.", "film's_making": "The film is modelled by 8 cubic, periodic and stoichiometric cells of 168 atoms, with no surface and no hydrogen of their own. A learned potential cooled each from a melt, at 10 K/ps from 1,900 to 700 K, in a swollen box that it then released, which left it less dense, with wider voids. r²SCAN relaxed the cells to zero pressure, though a cube keeps a shear stress of about 1 GPa, and aged them: it put a vacancy (neutral, and +2) or a proton at each O, or a hydride beside each metal atom, relaxed, undid that and relaxed again, and kept any form that was over 0.04 eV lower with no O–O or metal–metal bond. A wider search can still find lower ones. A sputtered or ALD film isn't made so, and its structure may differ.", "known_errors": "An initial-state shift can have the wrong sign beside a defect: in our first 450 or so defects, r²SCAN's hole added 0.4 to 1.0 eV at a hydroxyl, and took 0.3 to 1.0 eV from a metal with trapped electrons, 0.2 ± 0.1 from a hydride's metal and 0.1 ± 0.2 from an O beside a vacancy. Beside a charged defect that was alone, with no free carriers, the shifts would be roughly 0.2 eV higher for each positive charge and lower for each negative one, which can be 100% of them, and that isn't added. The few drawn atoms leave the zero of the shifts with a hole unsure by about 0.04 eV, or 8% of a shift of 0.5 eV. In five defects' cells, a cutoff of 600 eV or four k-points moved r²SCAN's shifts by at most 0.01 eV, or 2% of their mean size. Between gases, such shifts were within about 5% of those of PySCF with all electrons, though each metal had only two or three gases. No larger cell was tried, and no second code has repeated a film.", "lab_check": "Against hydroxyls' measured O 1s shifts in eight crystalline hydroxides and oxyhydroxides, r²SCAN's were 14% (0.16 eV) off on average, mostly too small, which passes our bar of 25%. LAK's and HSE06's were 12% off. In amorphous InGaZnO₄, ZnGa₂O₄ and ZnAl₂O₄, seven separations of O 1s from a metal's line, less the same in that metal's own oxide, were 92% (0.23 eV) off in r²SCAN, which misses that bar, though the sources themselves scatter by 0.1 to 0.3 eV. The shifts of metal–metal bonds in GaSe and InSe had the right sign and were 33% too small, but are too few for a test. No shift at a vacancy or a hydride was checked.", "series": "XPS shifts: pairs of H in oxygen vacancies in amorphous InGaZnO₄ of low density (5.53 g/cm³)", "cell": {"name": "cell 8, site 85", "atoms_with_no_defect": "In24 Ga24 Zn24 O96", "side_Å": 13.19, "film's_density_g/cm³": 5.53}, "charge": "+2", "hydrogen_is": "one H on metal and a hydroxyl", "metals_about_the_vacant_site_in_the_perfect_film": "In2Zn", "atoms_within_4_Å_of_the_defect_or_described_below,_by_their_numbers_in_this_cell,_xyz_in_Å": "the vacant site: 0.40 -0.01 0.11; H 167: 0.00 0.00 0.00; H 168: 3.38 -1.99 -1.11; O 94: 3.35 -2.97 -1.29; O 153: 3.79 -0.33 -1.10; In 21: -0.40 1.70 -0.79; In 15: -0.33 -1.92 -0.05; Ga 30: 2.49 -3.78 0.25; Zn 59: 5.27 -3.47 -1.59; Ga 26: 5.41 -0.81 -0.20; Zn 57: 2.87 0.74 0.20; O 130: 1.78 2.21 -0.24; Zn 63: 3.59 -0.12 -3.03; In 4: 1.89 -3.14 -3.11; O 72: 1.57 -2.37 0.91; O 162: 4.87 -1.96 1.19; O 135: -2.21 -1.53 0.99; O 152: 0.29 1.05 -2.65; O 149: -1.76 -1.46 -1.81; O 106: 6.26 -1.70 -1.55; O 115: 2.70 -1.51 -4.04; O 124: -1.62 2.46 1.12; O 127: -2.69 1.33 -1.10; O 81: 0.40 -3.16 -1.67; O 116: 3.18 0.19 1.98; Zn 61: -1.04 -0.19 -3.21; Zn 69: 2.77 -1.72 2.29; O 136: -1.42 0.41 3.15; In 12: -3.45 -0.75 -0.69; O 91: 3.58 -4.45 1.61; O 73: 5.40 -4.17 -3.36; Zn 66: 5.46 -3.80 1.42; O 134: 1.87 -5.37 -0.41; Ga 41: -2.86 -0.48 2.42; O 85: 6.32 -4.30 -0.24; O 118: 1.37 -1.04 3.77; O 160: 2.65 -5.02 -3.51; O 110: -0.57 3.70 -1.25; Ga 44: -3.31 2.08 0.54", "atoms": [{"line": "O 1s of atom 94", "is": "a hydroxyl's O", "neighbours_(and_how_many_O_each_metal_has)": "Ga at 1.94 Å (4 O), Zn at 2.00 Å (4 O), In at 2.34 Å (5 O); H at 1.005 Å", "from_the_defect_Å": 1.0, "in_the_perfect_film": "Ga at 1.83 Å (4 O), Zn at 1.89 Å (4 O), In at 2.14 Å (5 O)", "moved_from_there_Å": 0.17, "initial-state_shift_in_r²SCAN_eV": 1.85, "of_which_the_change_from_the_perfect_film_eV": 1.94, "shift_with_the_hole_eV": {"r²SCAN": 2.36, "LAK": 2.49, "HSE06": 2.39}}, {"line": "In 3d of atom 21", "is": "the nearest metal to an H on metal", "neighbours": "O at 2.06, 2.09, 2.30, 2.35 and 2.38 Å; H at 1.92 Å; nearest metal Zn at 3.14 Å", "from_the_defect_Å": 1.92, "in_the_perfect_film": "O at 2.07, 2.07, 2.11, 2.28, 2.39 and 2.48 Å; nearest metal Zn at 3.10 Å", "moved_from_there_Å": 0.05, "initial-state_shift_in_r²SCAN_eV": 0.41, "of_which_the_change_from_the_perfect_film_eV": 0.54, "shift_with_the_hole_eV": {"r²SCAN": 0.19, "LAK": 0.2, "HSE06": 0.19}}], "other_atoms_within_4_Å": {"columns": "the atom (and its neighbours), its distance from the defect in Å, its initial-state shift in r²SCAN, and the change in that from the perfect film, in eV", "rows": ["O 153 (GaZn2) 1.70 0.77 0.79", "In 15 (5 O and 1 H, was 6 O) 1.95 0.52 0.72", "Ga 30 (4 O) 2.42 0.54 0.72", "Zn 59 (4 O) 2.45 0.54 0.60", "Ga 26 (4 O) 2.51 0.22 0.41", "Zn 57 (3 O, was 4 O) 2.58 0.97 1.29", "O 130 (InGaZn2) 2.64 0.81 0.73", "Zn 63 (4 O) 2.68 0.52 0.15", "In 4 (5 O) 2.74 0.37 0.43", "O 72 (InGaZn) 2.75 0.22 0.49", "O 162 (GaZn3) 2.75 0.13 0.17", "O 135 (In2Ga2) 2.86 0.08 0.11", "O 152 (In2Zn) 2.86 -0.21 0.20", "O 149 (In3Zn) 2.91 -0.01 0.19", "O 106 (Ga2Zn) 2.92 0.65 0.33", "O 115 (InGaZn) 3.04 0.62 0.22", "O 124 (In3Ga) 3.15 0.32 0.09", "O 127 (In2Ga2) 3.20 0.65 0.05", "O 81 (In4) 3.26 0.17 0.26", "O 116 (InZn3) 3.35 0.43 0.31", "Zn 61 (4 O) 3.38 -0.27 0.06", "Zn 69 (5 O) 3.47 0.24 0.24", "O 136 (InGa2) 3.48 -0.04 0.04", "In 12 (6 O) 3.60 0.42 0.07", "O 91 (Ga2Zn) 3.68 0.44 0.21", "O 73 (Ga2Zn) 3.72 0.54 0.20", "Zn 66 (4 O) 3.74 0.31 0.02", "O 134 (InGaZn2) 3.78 0.66 0.39", "Ga 41 (4 O) 3.78 -0.31 0.01", "O 85 (GaZn2) 3.84 -0.03 0.15", "O 118 (InGa2Zn) 3.93 0.10 0.17", "O 160 (In2GaZn) 3.94 0.32 0.28", "O 110 (In2Zn) 3.95 -0.56 0.07", "Ga 44 (4 O) 3.95 0.25 0.03"]}, "initial-state_shifts_in_r²SCAN_of_the_cell's_94_O_other_than_a_hydroxyl's": {"mean_change_from_the_perfect_film_of_the_21_within_4_Å_eV": 0.26, "greatest_eV": {"here": 1.15, "at_the_same_sites_in_the_perfect_film": 1.15}, "number_over_+0.8_eV": {"here": 5, "at_the_same_sites_in_the_perfect_film": 2}}, "rough_addition_to_the_shifts_beside_the_defect_if_it_were_alone,_with_no_background_or_free_carriers,_as_a_point_charge_in_the_film's_calculated_static_permittivity_eV": 0.47, "mean_seconds_for_one_hole_on_16_vCPUs,_with_the_last_two_starting_from_r²SCAN's_orbitals": {"the start in PBEsol": 332, "r²SCAN": 533, "LAK": 620, "HSE06": 3329}, "run_times": ["r²SCAN ground state, with core levels and field gradients, in VASP, 2 runs (168 to 169 atoms): 658 to 925 s each on 16 vCPUs (AMD EPYC).", "single points with a core hole in r²SCAN, then LAK, then HSE06, in VASP, 2 runs (169 atoms): 4,514 to 5,118 s each on 16 vCPUs (AMD EPYC).", "LAK ground state, with core levels and field gradients, in VASP (169 atoms): 727 s on 16 vCPUs (Intel Xeon).", "HSE06 ground state, with core levels and field gradients, in VASP (169 atoms): 3,034 s on 16 vCPUs (Intel Xeon)."]}